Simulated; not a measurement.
{"formula": "Ti3Nb3Sb2", "space_group": "Pmm2", "property": "magnetic ground state among collinear orders", "method": {"name": "r²SCAN", "program": "dft", "known_error": "On metals with no moment on V to Ni or in an f shell in our tests, it told rightly whether a magnet has a net moment or is an antiferromagnet in 4 of 7, gave moments to 7 of 18 that have no magnetic order, and made weak magnets' moments several times too large. Its competing phases and elements may have used any of our builds. Put on one zero, their energies agreed within 0.13 meV per atom in nine of ten, but about one magnetic run in fifty ended in another state."}, "notes": ["The moments are spins alone, and a site's is that within a sphere whose radius is about 0.4 of its atom's shortest bond.", "A label such as Ti2 counts that element's sites, in the structure's order.", "The values with spin–orbit coupling rest on a further run, with no atom moved and the spins started along c. All the others leave it out."], "caution": "Some of these results are doubtful; see the notes after them.", "values": {"magnetic_order": "antiferromagnetic", "kind_of_order_is_decided_in_this_method": true, "net_moment_μB_per_formula_unit": 0.0, "site_moments_μB": {"Ti2": [0.36, -0.36], "Nb2": [0.04, -0.04]}, "with_spin_orbit": {"sizes_of_spin_moments_μB": {"Ti": {"from": 0.0, "to": 0.38}}}, "without_it_on_the_same_k_points": {"sizes_of_spin_moments_μB": {"Ti": {"from": 0.0, "to": 0.38}}}, "list_of_orders": [{"order": "the ground state's order (spins opposed in all of the Ti2–Ti2 pairs at 2.62 Å, none at 2.65 Å, half at 5.23 Å and all at 5.26 Å)", "energy_meV_per_magnetic_atom": -3.0}, {"order": "no moments", "energy_meV_per_magnetic_atom": 0}]}, "structure": {"cell": {"a": 5.27, "b": 5.251, "c": 5.218}, "sites": [["Ti", "1a", 0, 0, 0], ["Ti", "2f", 0.2514, 0.5, 0.256], ["Nb", "1a", 0, 0, 0.4973], ["Nb", "2h", 0.5, 0.2552, 0.744], ["Sb", "1b", 0, 0.5, 0.7562], ["Sb", "1c", 0.5, 0, 0.2435]], "relaxed_in": "r²SCAN", "starting_structure": "a calculated one from the Open Quantum Materials Database"}, "ground_state": {"method": "r²SCAN", "program": "dft", "energy_above_hull_meV_per_atom": 23}, "notes_on_the_results": {"notes": ["By their coarse meshes of k-points, the list's energies can be several meV off.", "Another structure of this formula, one from OQMD in space group R32, lies 19 meV per atom below the crystal.", "Spins are parallel out to 2.62 Å, and opposed in all of the Ti2–Ti2 pairs at 2.65 Å. The spins form (110) layers 1.9 Å apart, two up and two down. Only some starts reach its moments, and DFT often gives such a metal moments that the real one lacks, so this one's may not be real.", "This is the lowest state found from 20 collinear starts. The list's distances and energies, per magnetic atom, are from rougher runs with fewer k-points, on the structure relaxed from parallel spins. With the two compared states relaxed and with the full k-points, this state lies 4.5 meV per magnetic atom below the state without moments. The atoms that count as magnetic here are 2/3 of the Ti."]}}